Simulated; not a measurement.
{"formula": "BaRuGe3", "space_group": "I4mm", "property": "relaxed structure and formation energy", "method": {"name": "r²SCAN", "program": "dft", "known_error": "On alloys and other crystals with few anions or none in our tests, it missed measured formation enthalpies by 0.05 eV per atom and volumes by 1.5% on average. Its competing phases and elements may have used any of our builds. Put on one zero, their energies agreed within 0.13 meV per atom in nine of ten, but about one magnetic run in fifty ended in another state."}, "notes": ["A learned potential took the relaxation's first steps, and DFT finished it. No distortion of lower symmetry was looked for, except any that an order of spins or orbitals brings, so the crystal may be unstable against one.", "The hull is built from a list of measured and predicted phases of these elements, in the same method. Most of those were relaxed by a learned potential and then loosely by DFT, which in a few left the potential's cell as it was.", "In our tests the cohesive energies of 22 transition metals missed by 0.4 eV per atom on average, and a compound carries its elements' errors in proportion.", "The states at the Fermi level are averaged over about 0.1 eV.", "A label such as Ge1 counts that element's sites, in the structure's order.", "The formation energy is relative to bcc Ba, hcp Ru and diamond Ge.", "Our list of phases has no other structure of this formula, so none was compared."], "values": {"formation_energy_eV_per_atom": -0.394, "energy_above_hull_meV_per_atom": 120, "cohesive_energy_eV_per_atom": 4.39, "band_gap_eV": 0.0, "states_at_fermi_level_per_eV_per_atom": 0.54, "unenhanced_sommerfeld_coefficient_mJ_per_K2_per_mol_of_atoms": 1.28, "density_g_per_cm3": 7.07, "volume_Å3_per_atom": 21.44, "magnetic_order": "none", "dimensions_of_bonding": 3, "is_polar": true, "nearest_neighbours_Å": {"Ru–Ge": 2.42, "Ba–Ge": 3.35}, "neighbours": {"Ba": "12 Ge (4 at 3.35, 4 at 3.43 and 4 at 3.44 Å) and 5 Ru (1 at 3.57 and 4 at 3.59 Å)", "Ru": "5 Ge (1 at 2.42 and 4 at 2.50 Å) and 5 Ba (1 at 3.57 and 4 at 3.59 Å)", "Ge1": "1 Ru at 2.42 Å, 4 Ge at 2.84 Å and 4 Ba at 3.35 Å", "Ge2": "2 Ru at 2.50 Å (132° apart), 2 Ge at 2.84 Å and 4 Ba (2 at 3.43 and 2 at 3.44 Å) [4 more Ge at 3.23 Å]"}, "lowest_mixture_of_other_formulas": [{"formula": "BaGe2", "space_group": "Pnma", "share_of_atoms": 0.5, "formation_energy_eV_per_atom": -0.631, "structure_is_from": "the Materials Project"}, {"formula": "Ru2Ge3", "space_group": "Pbcn", "share_of_atoms": 0.333, "formation_energy_eV_per_atom": -0.326, "structure_is_from": "the Materials Project"}, {"formula": "BaRu2Ge2", "space_group": "Fddd", "share_of_atoms": 0.167, "formation_energy_eV_per_atom": -0.538, "structure_is_from": "the Materials Project"}], "energy_above_that_mixture_meV_per_atom": 120}, "structure": {"cell": {"a": 4.573, "c": 10.253}, "sites": [["Ba", "2a", 0, 0, 0], ["Ru", "2a", 0, 0, 0.3478], ["Ge", "2a", 0, 0, 0.5842], ["Ge", "4b", 0, 0.5, 0.2489]], "relaxed_in": "r²SCAN", "before_relaxation": {"source": "a calculated one from the Alexandria database", "space_group": "I4mm", "cell": {"a": 4.6, "c": 10.353}, "sites": [["Ba", "2a", 0, 0, 0], ["Ru", "2a", 0, 0, 0.3482], ["Ge", "2a", 0, 0, 0.5845], ["Ge", "4b", 0, 0.5, 0.2494]]}}, "notes_on_the_results": {"notes": ["No lower state came from starting with parallel or opposed spins."]}, "run_times": {"relaxation_and_ground_state": ["The learned potential PET-MAD, first guess at the structure, which DFT may not use (5 atoms): 12 s on 4 vCPUs (Intel Xeon).", "r²SCAN single point, 7 runs: from 9 s (5 atoms, 288 k-points, light settings) to 32 s (10 atoms, 144 k-points, spin-polarised, light settings) on 4 vCPUs (Intel Xeon), summing to 2.0 min.", "r²SCAN single point (10 atoms, 144 k-points, spin-polarised, light settings): 11 s on 16 vCPUs (Intel Xeon).", "r²SCAN relaxation, 2 runs (5 atoms, 5 steps): 22 s (400 k-points) and 29 s (864 k-points) on 4 vCPUs (Intel Xeon).", "r²SCAN single point with band energies (5 atoms, 400 k-points, bands at 199 k-points): 29 s on 4 vCPUs (Intel Xeon).", "Together these used 17 vCPU-minutes."]}}